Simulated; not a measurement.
{"material": "amorphous SiO₂/largely crystalline HfO₂ with an oxide layer of 75% Lu and 25% W", "family": "dipole layers between amorphous silica and largely crystalline hafnia", "design": {"dopant": "W", "codopant": "Lu", "share": 75}, "added_cations_1e14_per_cm2": {"Lu": 5.44, "W": 1.81}, "method": "Learned potentials made this structure. NEP89 quenched the two films, and PET-MAD relaxed them, and then, with every mass set to 25 u, melted the middle of the stack at 5000 K, held it at 3200 K for 4.5 ps, cooled it to 1400 K in 9 ps and then to 100 K, and relaxed it. r²SCAN at 500 eV (PAW, Γ point, dipole correction) then relaxed it for up to 12 steps, towards 0.12 eV/Å. Atoms tagged 0 stayed where the potentials put them, and those tagged 2 moved as one body. The undoped stacks' and crystalline oxides' values were calculated beforehand in the DFT code, with the same PAW files. A threshold shift is the vacuum step of a blank, which is the same stack with a layer of HfO₂, less this stack's.", "check_against_measurements": "This method missed its check: for six elements, differences between mean shifts were 0.32 V off, where 0.25 was allowed and predicting no change gives 0.44. That supports a large change's direction, and not its size. The other quantities are unchecked. No measured shift was compared for Lu. No measured shift was compared for W.", "limits": "There is no silicon channel, gate metal or fixed charge, and the layer was put at the interface by hand. The potentials have no explicit long-range electrostatics. PET-MAD's energies favour large dipoles more than r²SCAN's do, so it probably exaggerates differences between layers. The slab's free faces can set its gap. The melt's height is fixed by an assumed volume for each oxide, which the added thickness mostly repeats.", "note": "This is one small glass. Its step scatters from glass to glass by 0.6 to 1.2 V, depending on the layer, so only the mean of many is a prediction. A state's shares are as the DFT code divides it among the atoms, and another division would give other shares.", "zero_of_the_shifts": "The blank only adds HfO₂ to HfO₂, which should shift nothing, yet its vacuum step lies 0.26 ± 0.05 V from that of the stack with no layer, for an unknown cause. So the zero of these shifts is unsure by about that much, and those from the blank were mostly more negative than the measured ones. This layer's mean shift is negative from the blank and positive from the stack with no layer, so the calculation doesn't show which way it moves a threshold.", "threshold_shift_of_all_cells_V": {"mean": -0.104, "standard_error": 0.07, "cells": 127, "mean_from_the_stack_with_no_layer": 0.164}, "r2SCAN": {"vacuum_step_hafnia_less_silica_eV": -1.478, "slab_gap_eV": 2.987, "highest_filled_state_shares": {"O": 0.95, "Si": 0.0, "Hf": 0.05, "Lu": 0.01, "W": 0.0}, "lowest_empty_state_shares": {"O": 0.4, "Si": 0.0, "Hf": 0.04, "Lu": 0.02, "W": 0.54}, "threshold_shift_V": 0.387, "largest_force_left_eV_per_angstrom": 0.086, "dopants": {"Lu": {"effective_coordination_number": 5.4, "oxygen_bond_angstrom": 2.235, "share_of_its_oxygens_on_Si": 0.33, "share_of_its_oxygens_on_Hf": 0.59}, "W": {"effective_coordination_number": 4.45, "oxygen_bond_angstrom": 1.827, "share_of_its_oxygens_on_Si": 0.0, "share_of_its_oxygens_on_Hf": 0.67}}, "Si_O_Si_bridges": 43, "oxygens_on_one_Si": 10, "O_O_bonds": 0}, "structure_from_the_learned_potentials": {"cell_angstrom": [10.5, 10.5, 30.0], "elements": "O O O Si O O Si Si O O O O O O Si O O Si Si O O O Si O O Si Si Si Si O O O Si Si O O O O O O O O O Si O Si O O O O O O Si Si Si O Si O Si O Si O O Si O Si Si O O O O O O O Hf Hf O O O Hf O O O Hf O Hf Hf O O O O Hf O Hf O O Hf O Hf O Hf O O Hf O Hf O O O O O O Hf O O O O Hf Hf Hf O O O O O Hf O Hf O O O Hf Hf Hf O O Hf O Hf O O O O O Lu O O Lu W O Lu O O W Lu O O O O O Lu O O O Lu O O", "tags": "01010100010011000111100111110000001010000111001100110011100000001111001121211112211112222111111121111222212212222111221122211112121121122122112111111111111111111111111", "positions_angstrom": [[1.491, 1.993, 9.013], [2.268, 4.105, 10.563], [9.067, 2.102, 5.507], [6.193, 9.441, 11.019], [9.126, 8.83, 7.665], [2.948, 5.872, 12.406], [10.117, 4.784, 8.389], [3.852, 3.66, 6.676], [1.049, 8.034, 7.732], [5.228, 8.455, 10.22], [8.272, 7.332, 5.665], [5.706, 0.946, 8.234], [7.315, 2.126, 10.027], [0.328, 10.137, 9.155], [5.2, 6.271, 7.291], [8.322, 10.027, 5.47], [3.523, 3.583, 8.236], [1.018, 0.755, 10.074], [2.051, 4.462, 12.122], [0.454, 4.562, 12.386], [9.523, 9.053, 12.085], [2.605, 4.09, 5.764], [10.39, 8.672, 8.667], [2.375, 0.068, 10.774], [9.141, 6.359, 11.894], [7.324, 2.621, 11.591], [4.326, 8.392, 14.22], [9.609, 4.837, 11.515], [1.323, 4.971, 6.138], [8.034, 4.657, 5.861], [4.728, 7.453, 6.285], [4.507, 6.543, 8.738], [7.152, 0.854, 8.985], [3.943, 8.838, 6.581], [2.776, 7.629, 10.389], [4.949, 4.838, 6.586], [10.04, 4.739, 9.967], [9.481, 3.463, 7.685], [6.614, 1.457, 5.788], [8.233, 0.871, 7.766], [0.058, 4.29, 5.399], [7.248, 10.044, 9.925], [3.487, 1.095, 13.028], [3.991, 7.917, 9.377], [1.112, 4.947, 7.767], [1.286, 8.006, 6.119], [0.053, 1.171, 11.297], [3.802, 2.111, 10.425], [4.82, 10.1, 6.154], [6.773, 6.34, 7.552], [8.439, 3.789, 11.804], [10.135, 7.699, 9.913], [9.26, 3.594, 6.068], [5.319, 1.043, 6.644], [2.758, 2.959, 9.506], [3.396, 8.472, 12.863], [3.648, 0.842, 11.427], [9.29, 6.03, 7.75], [9.034, 8.709, 6.04], [0.013, 8.662, 5.391], [8.076, 6.075, 6.668], [2.578, 8.879, 5.73], [1.52, 6.485, 5.642], [8.101, 0.973, 6.143], [6.878, 8.771, 12.265], [2.559, 7.43, 11.967], [10.043, 7.678, 11.521], [0.987, 7.472, 12.228], [3.565, 8.89, 8.16], [4.25, 2.17, 6.248], [5.176, 0.186, 11.496], [5.942, 3.018, 12.311], [6.926, 5.422, 23.903], [1.06, 8.886, 17.902], [4.214, 5.659, 24.003], [4.754, 9.242, 20.287], [0.294, 0.921, 14.253], [4.16, 7.405, 20.595], [7.202, 3.986, 20.705], [4.331, 1.756, 24.042], [8.238, 0.308, 24.045], [2.071, 0.23, 16.138], [7.438, 1.029, 18.143], [5.662, 6.566, 17.808], [2.56, 5.52, 15.514], [6.996, 7.35, 23.216], [1.432, 3.615, 22.433], [5.292, 7.372, 24.435], [0.012, 3.54, 24.022], [1.827, 2.147, 19.166], [5.052, 2.323, 20.117], [0.123, 1.372, 19.597], [3.674, 7.319, 17.969], [3.025, 6.208, 19.607], [8.169, 1.516, 21.635], [9.383, 10.081, 19.638], [9.588, 9.13, 23.838], [1.442, 7.193, 20.658], [7.022, 2.065, 19.92], [6.141, 8.359, 18.774], [7.694, 9.673, 18.672], [8.055, 8.108, 24.609], [8.341, 6.232, 22.071], [9.204, 5.159, 23.596], [5.721, 2.006, 22.609], [8.694, 2.75, 17.314], [2.745, 2.166, 22.96], [4.924, 5.446, 22.188], [9.416, 4.619, 17.148], [2.36, 5.072, 23.439], [3.009, 0.048, 24.202], [8.513, 9.063, 22.127], [6.416, 3.928, 22.454], [0.951, 3.427, 15.798], [3.516, 9.828, 21.852], [2.54, 4.36, 20.704], [10.287, 6.819, 24.082], [4.204, 8.986, 23.672], [2.917, 9.261, 17.242], [9.488, 0.329, 12.88], [4.661, 3.707, 24.517], [5.522, 0.067, 24.162], [8.049, 3.346, 23.501], [5.381, 4.998, 16.21], [9.631, 7.037, 19.152], [8.783, 6.721, 17.275], [3.422, 8.397, 15.526], [9.416, 1.851, 23.379], [3.858, 10.074, 18.751], [0.236, 0.402, 23.99], [1.649, 5.166, 18.115], [0.312, 8.616, 19.699], [6.858, 0.166, 22.536], [3.537, 3.171, 19.321], [6.489, 0.008, 20.384], [2.907, 7.4, 23.898], [1.718, 0.27, 22.469], [5.175, 6.995, 14.093], [1.324, 6.877, 22.69], [5.829, 8.82, 22.269], [0.348, 1.93, 21.755], [0.019, 5.08, 21.919], [0.866, 8.846, 22.805], [8.828, 8.833, 17.24], [5.654, 1.299, 13.594], [7.183, 2.462, 15.746], [8.731, 9.814, 14.587], [7.184, 8.367, 14.289], [5.66, 3.237, 16.549], [4.28, 2.517, 17.437], [2.138, 1.822, 14.651], [7.393, 5.932, 18.609], [1.196, 10.3, 20.52], [1.076, 5.107, 16.424], [4.196, 5.023, 14.218], [2.69, 3.615, 13.319], [7.046, 7.097, 16.275], [5.433, 9.624, 14.394], [10.061, 1.283, 17.463], [0.01, 6.572, 16.038], [10.363, 10.167, 16.11], [4.724, 2.804, 14.915], [9.135, 2.852, 19.357], [7.75, 1.33, 12.57], [8.837, 5.29, 20.208], [6.778, 3.376, 18.047], [4.487, 5.0, 18.843]]}, "structure_after_r2SCAN": {"cell_angstrom": [10.5, 10.5, 30.0], "elements": "O O O Si O O Si Si O O O O O O Si O O Si Si O O O Si O O Si Si Si Si O O O Si Si O O O O O O O O O Si O Si O O O O O O Si Si Si O Si O Si O Si O O Si O Si Si O O O O O O O Hf Hf O O O Hf O O O Hf O Hf Hf O O O O Hf O Hf O O Hf O Hf O Hf O O Hf O Hf O O O O O O Hf O O O O Hf Hf Hf O O O O O Hf O Hf O O O Hf Hf Hf O O Hf O Hf O O O O O Lu O O Lu W O Lu O O W Lu O O O O O Lu O O O Lu O O", "tags": "01010100010011000111100111110000001010000111001100110011100000001111001121211112211112222111111121111222212212222111221122211112121121122122112111111111111111111111111", "positions_angstrom": [[1.491, 1.993, 9.013], [2.191, 4.138, 10.484], [9.067, 2.102, 5.507], [6.174, 9.436, 10.964], [9.126, 8.83, 7.665], [2.893, 5.885, 12.312], [10.117, 4.784, 8.389], [3.852, 3.66, 6.676], [1.049, 8.034, 7.732], [5.18, 8.443, 10.221], [8.272, 7.332, 5.665], [5.706, 0.946, 8.234], [7.305, 2.148, 9.998], [0.318, 10.135, 9.155], [5.2, 6.271, 7.291], [8.322, 10.027, 5.47], [3.523, 3.583, 8.236], [1.025, 0.762, 10.043], [1.991, 4.48, 12.042], [0.408, 4.6, 12.369], [9.503, 9.121, 11.981], [2.605, 4.09, 5.764], [10.39, 8.672, 8.667], [2.381, 0.068, 10.729], [9.12, 6.415, 11.897], [7.286, 2.682, 11.546], [4.333, 8.376, 14.07], [9.565, 4.892, 11.5], [1.323, 4.971, 6.138], [8.034, 4.657, 5.861], [4.728, 7.453, 6.285], [4.507, 6.543, 8.738], [7.152, 0.854, 8.985], [3.943, 8.838, 6.581], [2.696, 7.614, 10.31], [4.949, 4.838, 6.586], [10.005, 4.765, 9.963], [9.481, 3.463, 7.685], [6.614, 1.457, 5.788], [8.233, 0.871, 7.766], [0.058, 4.29, 5.399], [7.249, 10.027, 9.889], [3.514, 1.051, 12.98], [3.959, 7.905, 9.363], [1.112, 4.947, 7.767], [1.286, 8.006, 6.119], [0.056, 1.236, 11.236], [3.777, 2.147, 10.431], [4.82, 10.1, 6.154], [6.773, 6.34, 7.552], [8.37, 3.873, 11.786], [10.143, 7.679, 9.896], [9.26, 3.594, 6.068], [5.319, 1.043, 6.644], [2.738, 2.97, 9.49], [3.433, 8.493, 12.698], [3.654, 0.841, 11.383], [9.29, 6.03, 7.75], [9.034, 8.709, 6.04], [0.013, 8.662, 5.391], [8.076, 6.075, 6.668], [2.578, 8.879, 5.73], [1.52, 6.485, 5.642], [8.101, 0.973, 6.143], [6.881, 8.762, 12.19], [2.52, 7.446, 11.893], [10.028, 7.721, 11.497], [0.963, 7.542, 12.235], [3.565, 8.89, 8.16], [4.25, 2.17, 6.248], [5.195, 0.209, 11.421], [5.898, 3.064, 12.26], [6.999, 5.379, 23.614], [1.063, 8.823, 17.692], [4.286, 5.616, 23.714], [4.828, 9.169, 20.015], [0.338, 0.91, 14.12], [4.202, 7.335, 20.299], [7.279, 3.938, 20.428], [4.403, 1.714, 23.754], [8.31, 0.265, 23.756], [2.106, 0.224, 16.006], [7.487, 1.005, 17.854], [5.691, 6.511, 17.566], [2.574, 5.491, 15.261], [7.068, 7.307, 22.928], [1.504, 3.572, 22.145], [5.365, 7.329, 24.147], [0.084, 3.497, 23.733], [1.853, 2.137, 18.902], [5.122, 2.315, 19.89], [0.162, 1.344, 19.326], [3.71, 7.279, 17.707], [3.032, 6.16, 19.315], [8.25, 1.475, 21.344], [9.41, 10.056, 19.343], [9.661, 9.087, 23.549], [1.48, 7.144, 20.374], [7.083, 2.026, 19.645], [6.184, 8.327, 18.503], [7.723, 9.648, 18.388], [8.127, 8.065, 24.321], [8.414, 6.189, 21.783], [9.277, 5.116, 23.308], [5.794, 1.963, 22.321], [8.741, 2.713, 17.025], [2.817, 2.123, 22.672], [4.997, 5.404, 21.899], [9.402, 4.608, 16.899], [2.432, 5.029, 23.151], [3.081, 0.006, 23.913], [8.586, 9.02, 21.839], [6.488, 3.885, 22.166], [0.918, 3.414, 15.596], [3.572, 9.774, 21.562], [2.58, 4.329, 20.429], [10.36, 6.776, 23.794], [4.276, 8.943, 23.383], [2.922, 9.216, 17.054], [9.484, 0.394, 12.781], [4.734, 3.664, 24.228], [5.594, 0.024, 23.874], [8.122, 3.304, 23.212], [5.417, 4.961, 15.966], [9.616, 7.038, 18.898], [8.798, 6.678, 17.037], [3.348, 8.379, 15.309], [9.488, 1.808, 23.09], [3.903, 10.041, 18.528], [0.309, 0.359, 23.701], [1.593, 5.243, 17.846], [0.314, 8.582, 19.49], [6.93, 0.124, 22.248], [3.594, 3.11, 19.087], [6.547, -0.023, 20.102], [2.98, 7.357, 23.609], [1.79, 0.227, 22.18], [5.173, 6.984, 13.941], [1.396, 6.834, 22.402], [5.901, 8.778, 21.98], [0.411, 1.896, 21.472], [0.086, 5.033, 21.63], [0.938, 8.803, 22.517], [8.818, 8.794, 16.95], [5.689, 1.292, 13.545], [7.134, 2.412, 15.483], [8.715, 9.884, 14.453], [7.22, 8.376, 14.199], [5.66, 3.201, 16.358], [4.314, 2.415, 17.243], [2.18, 1.831, 14.561], [7.404, 5.885, 18.372], [1.237, 10.272, 20.237], [1.071, 5.122, 16.142], [4.266, 4.957, 13.974], [2.678, 3.59, 13.168], [7.057, 7.039, 16.048], [5.438, 9.604, 14.313], [10.102, 1.257, 17.206], [-0.026, 6.55, 15.723], [10.416, 10.11, 15.908], [4.65, 2.774, 14.765], [9.181, 2.838, 19.062], [7.743, 1.402, 12.51], [8.914, 5.217, 19.918], [6.826, 3.345, 17.799], [4.475, 4.923, 18.532]]}, "run_times": ["melt and quench of 2 cells with the learned potential PET-MAD, 64 runs (167 atoms): 3,317 to 6,830 s each on 4 vCPUs (AMD EPYC).", "r²SCAN relaxation, 128 runs (167 atoms): 148 to 882 s each on 16 vCPUs (AMD EPYC, Intel Xeon).", "HSE06 single point, 4 runs (167 atoms): 535 to 853 s each on 16 vCPUs (AMD EPYC, Intel Xeon)."]}